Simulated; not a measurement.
{"formula": "KAs2F7", "space_group": "P2_1/c", "property": "spin–orbit splittings at the band edges", "method": {"name": "r²SCAN with spin–orbit coupling", "program": "dft", "known_error": "In our tests on 11 semiconductors with no atom heavier than tellurium, r²SCAN's split-off energies were typically 5% under the measured ones (in Carrier and Wei, arXiv:cond-mat/0403409), while its gaps are usually too narrow, and its spin splittings have had only one test against measurement (Sakano et al., arXiv:1205.3005)."}, "notes": ["The bands, and so the gap, were made self-consistent with spin–orbit coupling, with no atom moved.", "The crystal has an inversion, which with time reversal keeps every level twofold, so no band's spins are split.", "Coordinates of k are in the reciprocal axes of the conventional cell.", "The remaining notes are on the crystal's structure and ground state.", "The gap of a halide in r²SCAN+rVV10 is typically 25 to 35% too narrow, by our tests."], "structure": {"cell": {"a": 10.621, "b": 7.247, "c": 8.534, "beta": 110.52}, "sites": [["K", "4e", 0.0804, 0.1537, 0.2242], ["As", "4e", 0.2301, 0.6836, 0.1683], ["As", "4e", 0.4067, 0.1691, 0.1241], ["F", "4e", 0.064, 0.6813, 0.601], ["F", "4e", 0.1354, 0.5051, 0.214], ["F", "4e", 0.181, 0.6273, 0.9542], ["F", "4e", 0.2337, 0.2068, 0.0172], ["F", "4e", 0.3712, 0.4988, 0.2015], ["F", "4e", 0.3742, 0.117, 0.3066], ["F", "4e", 0.3852, 0.5629, 0.5541]], "relaxed_in": "r²SCAN+rVV10", "starting_structure": "a calculated one from the Materials Project"}, "values": {"r²SCAN_gap_without_the_coupling_eV": 5.4, "r²SCAN_gap_with_the_coupling_eV": 5.39, "valence_top_at": "zone-boundary point k = (0.5, 0, 0)", "conduction_bottom_at": "near k = (0.5, 0.33, 0)", "valence_spin_splitting_meV": 0, "valence_spin_splitting_coefficient_α_eV_Å": 0, "conduction_spin_splitting_meV": 0, "conduction_spin_splitting_coefficient_α_eV_Å": 0}, "ground_state": {"method": "r²SCAN+rVV10", "program": "dft", "energy_above_hull_meV_per_atom": 0, "magnetic_order": "none"}, "notes_on_the_results": {"notes": ["Without the coupling, neither edge is a threefold level that lies clear of the other bands, so no split-off energy is given."]}, "run_times": {"this_property": ["r²SCAN single point (40 atoms, 18 k-points): 24 s on 4 vCPUs (AMD EPYC).", "r²SCAN single point (40 atoms, 72 k-points): 23 s on 16 vCPUs (AMD EPYC).", "r²SCAN single point with band energies, 3 runs (40 atoms, 18 k-points): from 16 s (bands at 15 k-points) to 31 s (bands at 57 k-points) on 16 vCPUs (AMD EPYC), summing to 74 s.", "r²SCAN+SOC single point with band energies (40 atoms, 18 k-points, with a search for the band edges over many further k-points): 33 s on 16 vCPUs (AMD EPYC).", "Together these used 36 vCPU-minutes."]}}